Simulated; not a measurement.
{"material": "amorphous Hf₈₅Zr₁₅ oxide", "family": "amorphous high-κ oxides", "design": {"base": "Hf", "second": "Zr", "second_percent": 15, "third": null, "third_percent": 0, "fourth": null, "fourth_percent": 0, "nitrogen": 0}, "nominal_atomic_percent": {"Hf": 28.33, "O": 66.67, "Zr": 5.0}, "method": "One cell of this glass, which learned potentials quenched from the melt and DFT then relaxed. One cell's values scatter about the glass's. Springs kept the hot anions from pairing. So fast a quench leaves more disorder than a real glass has, and the composition may really crystallise or unmix. VASP then calculated the cells in r²SCAN+rVV10 at one k-point, without spin. A cell counts as relaxed if no force is over 0.15 eV/Å. A learned potential proposes how the ions follow a strain or a field, and directions in which it slides are pinned. That can leave one cell's modulus a fifth too high. The moduli are Voigt's averages, an upper bound. Neighbours are counted within 1.32 times the cation's usual distance to its three nearest anions, and their means are over the cations. The mean bond length averages each kind of bond's median. The formation energy is from the elements' crystals and molecules, whose runs had their own cutoff and k-meshes, with no correction. The electrons' responses are plain r²SCAN's. The spectrum is of independent electrons on a finer mesh, with the empty bands raised by HSE06's shift. Tauc's line is fitted where α is 30,000 to 200,000 per cm, and no gap is given where it ends well below the cells' lowest transitions. The index is at 633 nm, from ε∞ in a finite field, with that spectrum's dispersion.", "check_against_measurements": {"summary": "Against measurements on dense films and bulk glasses of oxides and oxynitrides, this method's mean error, and its root-mean-square error in a change, were: density 1% low and 5% (45 cases); Young's modulus 18% low and 21% (29 cases); index 1% high and 3% (34 cases); dielectric constant κ 3% low and 37% (76 cases); Tauc gap 13% low and 23% (31 cases, and 1 with no value). Over amorphous materials of all sorts, they were 1% high and 2% for 50 bond lengths, and 1% high and 13% for 53 coordination numbers. No formation energy or thermal conductivity was compared.", "properties": {"density": {"bar": "met", "least_change_taken_as_resolved": "12%"}, "Young's modulus": {"bar": "missed, with an error in a change of 21% (23% among films), against a bar of 11% and 64% for predicting no change", "least_change_taken_as_resolved": "26%"}, "refractive index": {"bar": "missed, with an error in a change of 4.1% among films, against a bar of 3.5% and 19% for predicting no change", "least_change_taken_as_resolved": "7%"}, "dielectric constant κ": {"bar": "missed, with an error in a change of 37% (45% among films), against a bar of 15% and 90% for predicting no change", "least_change_taken_as_resolved": "57%"}, "Tauc gap": {"bar": "missed, with an error in a change of 23%, against a bar of 9% and 39% for predicting no change", "least_change_taken_as_resolved": "26%"}, "mean bond length": {"bar": "missed, with an error in a change of 2.7% among films, against a bar of 2% and 22% for predicting no change", "least_change_taken_as_resolved": "4%"}, "mean coordination number": {"bar": "missed, with an error in a change of 13% (15% among films), against a bar of 10% and 69% for predicting no change", "least_change_taken_as_resolved": "17%"}}}, "atoms_in_the_cell": {"Hf": 28, "O": 66, "Zr": 5}, "density_g_per_cm3": 9.121, "youngs_modulus_gpa": 164.664, "mean_coordination": 6.667, "mean_bond_length_angstrom": 2.115, "formation_energy_ev_per_atom": -3.739, "bulk_modulus_gpa": 147.492, "shear_modulus_gpa": 62.661, "failures": [], "structure_from_the_learned_potential": {"cubic_cell_side_angstrom": 10.615, "positions_angstrom": {"Hf": [[5.685, 0.534, 0.022], [7.848, 7.689, 6.525], [8.162, 9.512, 1.728], [8.981, 4.794, 6.905], [3.986, 2.747, 6.739], [0.545, 2.012, 7.071], [1.614, 5.426, 7.038], [0.033, 7.741, 9.684], [8.398, 2.116, 5.164], [3.009, 0.932, 1.982], [1.815, 3.383, 4.351], [8.547, 2.36, 1.883], [5.924, 8.023, 3.804], [5.87, 10.088, 7.408], [10.337, 9.738, 6.815], [10.502, 7.545, 4.368], [5.419, 3.236, 3.0], [10.126, 4.043, 9.916], [0.207, 0.148, 3.526], [2.905, 8.352, 1.649], [5.756, 7.827, 9.83], [5.739, 0.431, 4.543], [2.945, 8.459, 5.292], [3.137, 5.977, 9.962], [3.454, 5.824, 3.451], [6.074, 4.585, 9.276], [2.859, 10.143, 8.52], [0.743, 5.699, 1.64]], "O": [[9.744, 0.497, 8.335], [9.115, 2.694, 7.08], [7.15, 3.954, 1.85], [10.104, 0.852, 5.582], [9.498, 6.364, 5.785], [2.859, 5.97, 1.476], [4.291, 4.283, 10.328], [5.456, 5.169, 3.585], [9.761, 4.078, 1.375], [1.269, 9.53, 9.595], [9.696, 6.128, 0.025], [6.716, 8.312, 8.139], [3.408, 3.702, 2.984], [1.449, 4.531, 10.588], [3.783, 7.821, 10.448], [10.514, 5.134, 8.196], [4.327, 6.944, 5.082], [2.808, 4.14, 8.143], [1.314, 5.108, 3.483], [0.72, 2.585, 8.977], [7.21, 0.868, 6.178], [1.718, 9.965, 2.3], [1.469, 7.065, 5.914], [5.511, 3.959, 7.413], [3.393, 1.555, 8.524], [9.644, 2.195, 3.563], [1.444, 0.132, 7.244], [6.824, 6.166, 10.527], [7.428, 7.524, 2.291], [0.445, 3.922, 5.983], [7.778, 4.052, 5.342], [4.841, 6.227, 8.82], [6.847, 9.82, 3.324], [4.305, 9.527, 4.23], [9.79, 6.411, 2.775], [4.782, 9.897, 9.195], [9.758, 9.054, 3.063], [9.659, 8.196, 7.949], [7.284, 0.856, 1.202], [9.774, 0.558, 1.695], [2.235, 2.144, 5.945], [1.144, 7.532, 0.786], [1.687, 1.404, 0.407], [4.691, 0.815, 6.386], [3.635, 9.005, 7.109], [9.156, 8.831, 5.481], [6.588, 9.193, 0.42], [8.224, 4.11, 8.975], [9.209, 2.132, 10.381], [4.558, 1.361, 3.235], [6.986, 0.267, 8.89], [7.074, 1.936, 3.588], [0.994, 9.403, 5.01], [7.003, 6.736, 4.937], [6.357, 9.064, 5.739], [2.079, 7.551, 3.476], [4.068, 10.043, 1.175], [4.538, 7.442, 2.495], [1.738, 6.768, 8.701], [6.31, 2.516, 9.685], [9.508, 9.206, 0.052], [7.281, 5.822, 7.298], [4.243, 1.93, 0.642], [5.248, 3.095, 5.065], [1.616, 1.649, 3.359], [3.084, 4.605, 5.542]], "Zr": [[5.965, 5.068, 5.642], [10.563, 0.388, 10.369], [8.026, 1.921, 8.705], [8.132, 5.823, 1.534], [2.791, 2.866, 9.953]]}}, "structure_relaxed_by_dft": {"cubic_cell_side_angstrom": 10.582, "positions_angstrom": {"Hf": [[5.67, 0.543, 0.045], [7.824, 7.665, 6.493], [8.125, 9.498, 1.732], [8.937, 4.793, 6.88], [3.993, 2.702, 6.747], [0.56, 1.992, 7.057], [1.612, 5.401, 7.011], [0.007, 7.715, 9.652], [8.393, 2.133, 5.151], [2.988, 0.926, 1.991], [1.8, 3.373, 4.337], [8.538, 2.361, 1.878], [5.904, 8.023, 3.786], [5.98, 10.1, 7.432], [10.339, 9.692, 6.783], [10.475, 7.504, 4.34], [5.379, 3.185, 2.938], [10.084, 4.017, 9.869], [0.208, 0.14, 3.516], [2.893, 8.326, 1.632], [5.722, 7.824, 9.792], [5.707, 0.448, 4.566], [2.934, 8.431, 5.275], [3.115, 5.967, 9.913], [3.439, 5.793, 3.435], [6.059, 4.584, 9.238], [2.869, 10.076, 8.489], [0.734, 5.674, 1.622]], "O": [[9.755, 0.508, 8.264], [9.137, 2.715, 7.041], [7.112, 3.919, 1.802], [10.078, 0.834, 5.556], [9.453, 6.346, 5.748], [2.854, 5.961, 1.457], [4.289, 4.29, 10.297], [5.431, 5.106, 3.553], [9.733, 4.058, 1.359], [1.242, 9.497, 9.541], [9.65, 6.106, 0.021], [6.724, 8.292, 8.123], [3.375, 3.67, 2.959], [1.442, 4.515, 10.553], [3.733, 7.837, 10.37], [10.473, 5.118, 8.169], [4.322, 6.919, 5.049], [2.802, 4.136, 8.125], [1.304, 5.099, 3.469], [0.725, 2.569, 8.96], [7.222, 0.947, 6.327], [1.696, 9.921, 2.281], [1.441, 7.037, 5.878], [5.479, 3.961, 7.381], [3.387, 1.55, 8.525], [9.652, 2.253, 3.568], [1.485, 0.128, 7.201], [6.801, 6.166, 10.487], [7.4, 7.517, 2.293], [0.462, 3.918, 5.967], [7.743, 4.046, 5.327], [4.827, 6.219, 8.782], [6.83, 9.823, 3.332], [4.296, 9.506, 4.222], [9.748, 6.376, 2.758], [4.808, 9.894, 9.141], [9.721, 9.023, 3.052], [9.611, 8.162, 7.916], [7.252, 0.872, 1.226], [9.738, 0.57, 1.706], [2.253, 2.153, 5.932], [1.132, 7.502, 0.772], [1.681, 1.414, 0.424], [4.677, 0.75, 6.43], [3.536, 8.857, 7.125], [9.134, 8.81, 5.454], [6.536, 9.16, 0.456], [8.182, 4.088, 8.938], [9.156, 2.111, 10.33], [4.542, 1.321, 3.237], [7.078, 0.207, 8.981], [7.066, 1.928, 3.604], [1.004, 9.37, 4.982], [6.956, 6.72, 4.918], [6.369, 9.092, 5.726], [2.069, 7.522, 3.453], [4.044, 10.025, 1.142], [4.526, 7.425, 2.479], [1.707, 6.743, 8.665], [6.241, 2.474, 9.565], [9.463, 9.19, 0.048], [7.233, 5.81, 7.28], [4.264, 1.978, 0.721], [5.213, 3.012, 5.046], [1.627, 1.612, 3.39], [3.093, 4.612, 5.504]], "Zr": [[5.905, 5.051, 5.611], [10.525, 0.397, 10.332], [7.982, 1.902, 8.607], [8.084, 5.81, 1.53], [2.798, 2.868, 9.941]]}}, "run_times": ["melt and quench on the learned potential PET-MAD-S 1.6 (with VASP's single points, to correct its pressure), 6 runs (99 atoms): 6,443 to 7,162 s each on 4 vCPUs (AMD EPYC).", "r²SCAN+rVV10 relaxation in VASP, 6 runs (99 atoms): 318 to 1,533 s each on 16 vCPUs (AMD EPYC).", "r²SCAN response to a field in VASP, 4 runs (99 atoms): 1,031 to 1,986 s each on 16 vCPUs (AMD EPYC, Intel Xeon).", "r²SCAN+rVV10 force constants in VASP, 4 runs (99 atoms): 448 to 720 s each on 16 vCPUs (AMD EPYC).", "r²SCAN+rVV10 elastic constants in VASP, 6 runs (99 atoms): 790 to 2,136 s each on 16 vCPUs (AMD EPYC, Intel Xeon).", "HSE06 levels in VASP, 4 runs (99 atoms): 185 to 376 s each on 16 vCPUs (AMD EPYC).", "r²SCAN optical spectrum in VASP, 4 runs (99 atoms): 508 to 1,411 s each on 16 vCPUs (AMD EPYC)."]}